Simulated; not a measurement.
{"material": "amorphous Al₈₅Si₁₅ oxynitride with 50% N", "nominal_atomic_percent": {"Al": 37.61, "N": 27.88, "O": 27.88, "Si": 6.64}, "how_its_cells_were_made": "The learned potential PET-MAD-S 1.6 cooled 6 melts of about 103 atoms (starting temperature 3500 to 3700 K) at 76 to 81 K/ps, with its pressure corrected to DFT's, to 45% of their starting temperature, and then to 300 K in a few ps. VASP, in r²SCAN+rVV10 without spin, then relaxed each glass's atoms and volume at 0 K. Springs kept the hot anions from pairing. So fast a quench leaves more disorder than a real glass has, and the composition may really crystallise or unmix.", "cell": "Number 1 of 6. One cell's values scatter about the glass's.", "atoms_in_the_cell": {"Al": 39, "N": 29, "O": 29, "Si": 7}, "structure": {"method": "A learned potential's quench, last relaxed in r²SCAN+rVV10 by our DFT code.", "cubic_cell_side_angstrom": 10.401, "positions_angstrom": {"Al": [[8.99, 2.65, 7.56], [4.66, 5.46, 3.52], [2.71, 9.99, 3.55], [2.11, 1.99, 8.37], [7.38, 5.43, 4.32], [5.33, 9.0, 1.52], [3.35, 1.82, 6.01], [8.69, 7.03, 6.33], [7.03, 10.34, 9.75], [4.27, 7.71, 9.22], [2.36, 4.18, 5.52], [2.75, 4.64, 8.37], [0.66, 1.53, 4.42], [9.85, 9.74, 3.0], [1.89, 9.68, 6.48], [1.83, 9.32, 10.25], [9.33, 8.26, 8.79], [1.46, 7.0, 8.51], [9.26, 10.11, 6.35], [6.72, 7.24, 9.46], [6.58, 1.59, 7.43], [0.6, 4.09, 0.23], [2.86, 5.48, 0.5], [3.35, 2.47, 3.24], [8.17, 1.27, 4.67], [9.17, 3.42, 2.63], [8.16, 8.75, 1.32], [5.64, 6.29, 6.58], [3.8, 2.69, 0.46], [4.44, 8.32, 4.62], [2.8, 7.35, 2.6], [5.43, 0.73, 4.74], [6.1, 3.94, 1.57], [1.08, 1.37, 1.49], [6.31, 9.07, 7.05], [7.19, 1.12, 1.89], [8.22, 2.87, 10.09], [7.31, 8.74, 4.19], [9.82, 6.72, 3.61]], "N": [[7.68, 2.94, 1.5], [2.64, 3.27, 7.12], [8.53, 1.09, 9.6], [6.03, 0.2, 0.85], [9.53, 4.07, 9.58], [1.89, 2.86, 4.41], [7.9, 8.6, 9.91], [8.21, 1.29, 6.51], [5.63, 7.59, 7.91], [3.98, 8.79, 2.81], [2.93, 0.51, 7.32], [5.19, 4.62, 7.33], [4.99, 6.63, 4.88], [5.86, 9.39, 5.26], [7.16, 3.01, 8.48], [8.79, 9.87, 4.5], [3.7, 0.95, 4.29], [2.56, 8.73, 5.02], [0.51, 8.01, 9.76], [3.09, 6.33, 9.23], [5.83, 0.07, 8.24], [5.28, 1.99, 6.17], [9.23, 6.64, 8.03], [9.7, 7.92, 2.07], [0.97, 0.52, 10.27], [2.39, 3.8, 10.12], [3.44, 9.29, 9.45], [1.01, 0.28, 3.02], [3.54, 5.77, 2.13]], "O": [[8.12, 7.16, 4.26], [3.72, 1.63, 9.39], [9.44, 2.23, 3.94], [9.98, 9.82, 8.07], [5.4, 7.72, 0.22], [2.75, 1.8, 1.65], [2.2, 5.87, 5.82], [7.32, 5.98, 6.13], [6.84, 5.52, 9.5], [0.26, 1.9, 8.17], [1.49, 8.02, 7.08], [8.1, 8.72, 6.85], [4.18, 4.04, 4.75], [10.25, 7.19, 5.37], [0.17, 2.96, 1.57], [8.69, 0.03, 1.83], [9.09, 5.03, 3.41], [9.49, 4.15, 6.87], [6.3, 5.2, 2.8], [6.82, 8.54, 2.47], [5.25, 3.8, 10.24], [6.74, 1.22, 3.64], [6.8, 3.85, 4.98], [1.03, 5.31, 8.24], [1.89, 8.2, 1.32], [0.9, 5.79, 0.91], [4.66, 3.08, 2.13], [1.33, 6.93, 3.62], [0.57, 0.34, 5.82]], "Si": [[6.09, 4.28, 8.79], [0.48, 7.39, 0.93], [4.09, 0.2, 8.62], [5.45, 3.66, 5.85], [9.78, 5.06, 8.19], [1.55, 7.28, 5.35], [10.09, 0.69, 9.17]]}}, "density": {"method": "The volume that VASP's r²SCAN+rVV10 gave after the learned potential's quench.", "known_error": "It was 4% from the measured density (root mean square) in 45 oxide glasses and dense films.", "g_per_cm3": 3.13}, "thermal_conductivity": {"method": "Calculated by the harmonic theory of Allen and Feldman, in r²SCAN+rVV10 without spin, by our plane-wave PAW DFT code. That relaxed the cell's atoms again at its volume, to 0.003 eV/Å, and found its force constants by perturbation theory, at 500 eV and Γ. They were interpolated to 4×4×4 wavevectors, with the long-ranged forces of the Born charges. A mode's diffusivity sums its couplings to the others by the heat flux, and we gave that sum's delta function a Gaussian's standard deviation of 1.6 meV, which is four spacings of the lower half of the modes. The modes have Bose–Einstein statistics, and the structure is frozen at every temperature. Anharmonicity, the long free paths of sound waves, any electrons' heat and a film's interfaces are left out.", "known_error": "It usually reads low, and it failed its check on films. For about 55 bulk oxide glasses at room temperature, it gave a median 0.8 of the measured value, and 0.65 to 1.1 for eight in ten. About a quarter of those were measured as diffusivities, which we multiplied by our own heat capacities. For 19 oxide and nitride films the median was 0.8 too, but that range was 0.5 to 1.6, and it predicted the changes between one laboratory's films no better than assuming none. In–Zn and In–Ga–Zn oxides read 0.45 to 0.75, and no oxide of Hf or Zr could be checked. Other temperatures are nearly unchecked, and the cold values can be much lower still, as Si₃N₄'s was at 100 K.", "cautions": ["Some of these results are doubtful; see the notes after them."], "at_300_k_w_per_m_k": 1.54, "along_x_y_and_z_at_300_k_w_per_m_k": [1.52, 1.55, 1.54], "by_temperature_w_per_m_k": {"100 K": 0.557, "150 K": 0.911, "200 K": 1.19, "250 K": 1.39, "300 K": 1.54, "400 K": 1.73, "500 K": 1.84, "600 K": 1.91}, "notes_on_the_results": {"cautions": ["In this cell, the Bragg reflections are near or over our limit for a glass, so there may be some crystalline order.", "In this cell, halving or doubling the Gaussian changes the value at 100 K by 12%."]}}, "dielectric_response": {"method": "Perturbation theory in r²SCAN+rVV10 by our DFT code, on a shifted 2×2×2 mesh, with the ions' part from the harmonic modes at Γ. One soft mode can dominate that part in a cell.", "known_error": "These weren't themselves checked against measurements. In 356 oxide cells both constants were a median 2% above those of a method in VASP, whose static constant erred by about 25% against measured oxides. That one was 1.6 to 1.8 times too high for five of nine films with much La or Zr, and only 0.4 to 0.6 of the four highest measured constants, those of Nb₂O₅, SrTa₂O₆, LaLuO₃ and a bismuth borate.", "electronic_dielectric_constant": 3.54, "static_dielectric_constant": 10.5, "mean_born_charges_e": {"Al": 2.7, "N": -2.35, "O": -2.04, "Si": 3.16}}, "run_times": ["r²SCAN+rVV10 relaxation, perturbation theory with a field and Allen–Feldman sums in our DFT code (104 atoms): 389 s on 16 vCPUs (AMD EPYC)."]}